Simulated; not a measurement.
{"formula": "TlCu4S3", "space_group": "P4/mmm", "property": "optical response and colour of a metal", "method": {"name": "r²SCAN", "program": "dft", "known_error": "In our tests on 21 metals, its reflectance near 633 nm missed the measured one by 4 percentage points in the median, but by 19 to 28 in copper, TiN and AuAl₂, and in an earlier test by 38 in VN."}, "notes": ["The spectrum is that of independent particles, without local fields or spin–orbit coupling. The free electrons' damping isn't calculated, but taken as 0.1 eV. The transitions between bands are smeared by 0.1 eV, and their lifetimes, which would smooth peaks and dips, are left out.", "A reflectance is a flat surface's at normal incidence, and the colour is that of its mirror reflection in daylight. They and ε are means over polarisations. The film is free-standing and has that mean ε, and the sunlight is AM1.5G. The sphere is far smaller than the wavelength, and a value for a range is a mean over photon energy. The dip is the lowest clear local minimum from 390 to 750 nm, and its place is only rough.", "r²SCAN puts the filled d bands of Cu too high, so any transitions from them begin too low, in a true metal by some tenths of an eV.", "The lowest plasmon is taken as the first energy at which ε₁ rises through zero with an ε₂ under 2, or under 5 if that zero is sharp. The strongest peak of energy loss can lie far higher."], "values": {"unscreened_plasma_energy_of_free_electrons_eV": 2.22, "least_unscreened_plasma_energy_over_polarisations_eV": 1.24, "polarisation_of_plasmon_and_onset": "across c", "lowest_plasmon_eV": 0.89, "interband_onset_eV": null, "width_of_clear_window_above_plasmon_eV": 0.38, "reflectance_percent": {"450 nm": 25, "550 nm": 31, "633 nm": 27, "650 nm": 25}, "permittivity_at_633_nm": {"ε1": 9.1, "ε2": 2.8}, "dip_in_reflectance": {"wavelength_nm": 680, "reflectance_percent": 22}, "interband_ε2": {"0.5 eV": 2.6, "0.75 eV": 2.5, "1 eV": 3.5, "1.25 eV": 2.8, "1.5 eV": 4.3, "2 eV": 3.2, "3 eV": 4.8, "5 eV": 5.6}, "colour_CIELAB": {"L*": 61, "a*": -5, "b*": 6, "C*": 7}, "sunlight_absorbed_by_an_opaque_piece_percent": 70, "daylight_through_a_10_nm_film_percent": 53, "width_of_hyperbolic_range_eV": 0.27, "absorption_of_a_small_sphere_in_water_um2_per_um3": {"400 to 700 nm": 8.1, "700 to 1350 nm": 4.8}, "mean_interband_ε2_from_800_to_2500_nm": 3.0}, "structure": {"cell": {"a": 3.857, "c": 9.411}, "sites": [["Tl", "1a", 0, 0, 0], ["Cu", "4i", 0, 0.5, 0.3421], ["S", "1b", 0, 0, 0.5], ["S", "2h", 0.5, 0.5, 0.2107]], "relaxed_in": "r²SCAN", "starting_structure": "a calculated one from the Materials Project"}, "ground_state": {"method": "r²SCAN", "program": "dft", "energy_above_hull_meV_per_atom": 6, "magnetic_order": "none"}, "notes_on_the_results": {"notes": ["The free electrons' plasma energy is 2.22 eV (2.6 across c and 1.2 along c). The plasmon is given for light polarised across c, where the crystal conducts best. With the transitions between bands, the lowest plasmon lies at 0.89 eV, where that polarisation's ε₁ rises through zero and ε₂, with the free electrons' part, is 1.6. By axis, the lowest plasmons are: 0.89 eV across c and none under 8 eV (a zero at 0.49 eV is too damped) along c.", "Up to 8 eV, the mean ε₂ of the transitions between bands has local peaks of 5.1 at 1.6 eV, 6.7 at 2.3 eV, 9.9 at 3.8 eV and 11 at 6.2 eV. For light polarised across c, the ε₂ of the transitions between bands is already over 1 at 0.3 eV, the lowest energy that is looked at, so no onset is given. But it falls under 1 higher up. Counting only energies below 5 eV, it stays there longest from 0.55 eV, and that stretch ends at 1.27 eV. It stays under 1 from the plasmon up to 1.27 eV, which is a clear window of 0.38 eV.", "At 633 nm, depending on the polarisation, it reflects 25% across c and 29% along c, a contrast of 3 points by the unrounded values.", "Between 0.5 and 5 eV, a small sphere of it in water absorbs with its most prominent peak at 0.79 eV, where its cross-section for each volume is 30 μm² per μm³ and ε is −3.3 + 1.9i for the polarisation that absorbs most. The sphere's plasmon needs ε₁ near −3.5 and a small ε₂.", "From 0.56 eV to 0.83 eV the crystal is hyperbolic: ε₁ is negative for one polarisation and positive for another, and in both larger in size than ε₂. The loss matters least at 0.64 eV, where ε is −11 + 3.0i across c and 8.1 + 4.5i along c. Its lower end is set by the positive ε₁, and just beyond it ε is 3.9 + 4.4i along c. Its upper end is set by the negative ε₁, and just beyond it ε is −1.5 + 1.7i across c."]}, "run_times": {"this_property": ["r²SCAN single point with independent-particle optics (8 atoms, 432 k-points, 42 empty bands): 14 min on 4 vCPUs (AMD EPYC)."]}}